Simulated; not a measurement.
{"formula": "InGaP2", "space_group": "P-4m2", "property": "barrier to an ion's migration", "of": {"ion": "P", "charge": -3, "mechanism": "vacancy", "path": "the easiest"}, "method": {"name": "r²SCAN in a supercell, on paths from nudged elastic bands in the learned potential PET-OMat", "program": "The DFT code, with UPET 0.3.1 and ASE 3.30 for the paths", "known_error": "Ions with a charge of over 2, whose supercells err more, weren't tested against measurements, but plain r²SCAN missed 15 measured barriers of other vacancies by 0.12 eV on average."}, "notes": ["Within one search, any second potential only recalculates the energies, with no atom moved, and its figures aren't given here.", "The remaining notes are on the crystal's structure and ground state.", "The gap in r²SCAN is typically 20 to 30% too narrow, by our tests."], "caution": "The crystal's structure or ground state is in some doubt; see the notes after the results.", "values": {"barrier_eV": null}, "structure": {"cell": {"a": 4.002, "c": 5.718}, "sites": [["In", "1a", 0, 0, 0], ["Ga", "1c", 0.5, 0.5, 0.5], ["P", "2g", 0, 0.5, 0.2714]], "relaxed_in": "r²SCAN", "starting_structure": "an ordered model of a disordered alloy, made by putting other elements into a structure from the Materials Project or the Crystallography Open Database and relaxing it with the learned potential PET-OMat"}, "ground_state": {"method": "r²SCAN", "program": "dft", "energy_above_hull_meV_per_atom": 29, "magnetic_order": "none"}, "notes_on_the_results": {"notes": ["No barrier is given, since with the charge of P as a simple ion, the vacancy's supercell has an empty level that is no higher than the top of the crystal's valence band, so the vacancy wouldn't keep that charge in r²SCAN.", "The search ran in the learned potential PET-OMat, in a supercell of 64 atoms that repeats every 11.4 Å, with the crystal's lattice held. The vacancy is made by removing P³⁻, against a uniform background charge. A real vacancy may take a lower charge than that.", "Energies are counted from the vacancy's lowest form, and the potential's values, in the same supercell, are in brackets. Those come from structures that the potential relaxed and DFT didn't. The hop calculated in r²SCAN is one of 4.00 Å along a, with its saddle at 0.49 eV (2.23).", "DFT's steps broke off before they had settled the saddle at 0.49 eV, so that energy is only the last step's, and is no result. The potential's own energies, on structures that it relaxed and DFT didn't, give 2.23 eV in this supercell. Taken as they stand, DFT's give a path along a, or along a like direction in a separate row at 0.49 eV. That figure comes from a run that broke down, so it is no result.", "The remaining notes are on the crystal's structure and ground state.", "Another structure of this formula, one from Alexandria in space group I-42d, lies 17 meV per atom below the crystal."]}, "run_times": {"this_property": ["The learned potential PET-MAD, relaxations and nudged elastic bands for a vacancy's hops (63 atoms, at least 4 paths, minima and saddles relaxed again with 255 atoms): 18 min on 16 vCPUs (AMD EPYC).", "The learned potential PET-OMat, relaxations and nudged elastic bands for a vacancy's hops (63 atoms, at least 4 paths, minima and saddles relaxed again with 255 atoms): 3.6 min on 16 vCPUs (Intel Xeon).", "The learned potential PET-OMat, finite-difference Hessian to precondition DFT's steps, 2 runs (63 atoms): 36 to 37 s each on 4 vCPUs (AMD EPYC).", "r²SCAN single point, 13 runs (63 atoms, 1 k-point, charged cell): 14 to 43 s each on 4 vCPUs, summing to 6.2 min.", "Together these used 6.3 vCPU-hours."]}}